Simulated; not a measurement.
{"series": "CH2C(CH2)NC* → CH2CCH2* + CN*, on the clean faces of conductors", "what_changes": "the face", "about": "These values are gathered from the members' own records, and the series may have further members that aren't given here. A pair of members is compared in the methods that have both. The methods disagree on it if two put it in opposite orders, each by more than any stated margin, and it's otherwise too close to tell if one is within that margin. Signs are counted likewise. A percentage is null where the mean size is within the margin. Agreement between methods doesn't show that they're right.", "quantities": [{"quantity": "the reaction's energy, in eV", "methods_and_checks": ["Plane-wave PAW DFT. rev-vdW-DF2 made the structures and vibrations, from starts that learned potentials proposed, and r²SCAN+rVV10, optB88-vdW and RPBE are single points on those structures. optB88-vdW is close kin to rev-vdW-DF2, so their agreement shows little, and RPBE has no dispersion, so it binds large fragments too weakly. A star marks what is adsorbed. Each fragment is alone in its cell on a clean face, where a film that grows is crowded and rough. Energies are electronic, with no zero-point energy unless they say so. Against 9 binding energies of H, O and small molecules on Ru, Rh and Ir, derived from measurements, the mean absolute error was 0.33 eV (29% of the mean size) in rev-vdW-DF2, 0.49 (43%) in r²SCAN+rVV10, 0.33 (29%) in optB88-vdW and 0.29 (25%) in RPBE. In rev-vdW-DF2, all of them were too strong. RPBE's error is mostly that of NH₃ and two alkanes, which it binds too weakly or not at all. In rev-vdW-DF2, 7 differences between them of over 0.2 eV (0.61 on average) were 25% off, and 100% had the right sign. So rev-vdW-DF2 missed our pass mark (0.2 eV and 25%, with differences under 50% off and 85% right in sign). Trends between faces are barely tested. No measured case had a halogen, a precursor or a large ligand, or was on Mo or a compound."], "members": [{"member": "NiSi(111)", "rev-vdW-DF2": -0.4, "r²SCAN+rVV10": -0.51, "optB88-vdW": -0.4, "RPBE": -0.38}, {"member": "δ-Ni₂Si(100)", "rev-vdW-DF2": 0.07, "r²SCAN+rVV10": -0.02, "optB88-vdW": 0.11, "RPBE": 0.05}], "agreement": {"margin": 0.05, "all methods but RPBE": {"on_each_member's_sign": {"agree": 1, "disagree": 0, "too_close_to_tell": 1}, "on_each_pair's_order": {"agree": 1, "disagree": 0}}, "all methods": {"on_each_member's_sign": {"agree": 1, "disagree": 0, "too_close_to_tell": 1}, "on_each_pair's_order": {"agree": 1, "disagree": 0}}, "r²SCAN+rVV10 against rev-vdW-DF2": {"on_each_member's_sign": {"agree": 1, "disagree": 0, "too_close_to_tell": 1}, "on_each_pair's_order": {"agree": 1, "disagree": 0}, "mean_difference": -0.1, "mean_absolute_difference_as_percent_of_the_mean_size": 42.6, "mean_absolute_difference_in_changes_between_members_as_percent_of_their_mean_size": 4.3}, "optB88-vdW against rev-vdW-DF2": {"on_each_member's_sign": {"agree": 2, "disagree": 0}, "on_each_pair's_order": {"agree": 1, "disagree": 0}, "mean_difference": 0.02, "mean_absolute_difference_as_percent_of_the_mean_size": 8.5, "mean_absolute_difference_in_changes_between_members_as_percent_of_their_mean_size": 8.5}, "RPBE against rev-vdW-DF2": {"on_each_member's_sign": {"agree": 1, "disagree": 0, "too_close_to_tell": 1}, "on_each_pair's_order": {"agree": 1, "disagree": 0}, "mean_difference": 0.0, "mean_absolute_difference_as_percent_of_the_mean_size": 8.5, "mean_absolute_difference_in_changes_between_members_as_percent_of_their_mean_size": 8.5}}}, {"quantity": "the barrier, as the rise from the reactants to the highest of them, the top and the products, in eV", "methods_and_checks": ["Plane-wave PAW DFT. rev-vdW-DF2 made the structures and vibrations, from starts that learned potentials proposed, and r²SCAN+rVV10, optB88-vdW and RPBE are single points on those structures. optB88-vdW is close kin to rev-vdW-DF2, so their agreement shows little, and RPBE has no dispersion, so it binds large fragments too weakly. A star marks what is adsorbed. Each fragment is alone in its cell on a clean face, where a film that grows is crowded and rough. Energies are electronic, with no zero-point energy unless they say so. Against 15 barriers of small molecules on Ru, Rh, Ir and NiAl, derived from measurements (three are those of functionals that match molecular beams, one of them RPBE), the mean absolute error was 0.41 eV (46% of the mean size) in rev-vdW-DF2, 0.50 (55%) in r²SCAN+rVV10, 0.35 (39%) in optB88-vdW and 0.16 (18%) in RPBE. On average rev-vdW-DF2 put the 7 from the gas 0.56 eV (77%) too low, the 5 splittings on the surface 0.29 eV (31%) too low and the 3 recombinations 0.28 eV (22%) too high. In rev-vdW-DF2, 29 differences between them of over 0.2 eV (0.87 on average) were 58% off, and 86% had the right sign. So rev-vdW-DF2 missed our pass mark (0.2 eV and 25%, with differences under 50% off and 85% right in sign). RPBE met it. Trends between faces are barely tested. No measured case had a halogen, a precursor or a large ligand, or was on Mo or a silicide."], "members": [{"member": "NiSi(111)", "rev-vdW-DF2": 0.86, "r²SCAN+rVV10": 0.88, "optB88-vdW": 0.81, "RPBE": 0.65}, {"member": "δ-Ni₂Si(100)", "rev-vdW-DF2": 1.39, "r²SCAN+rVV10": 1.46, "optB88-vdW": 1.32, "RPBE": 1.3}], "agreement": {"margin": 0.05, "all methods but RPBE": {"on_each_member's_sign": {"agree": 2, "disagree": 0}, "on_each_pair's_order": {"agree": 1, "disagree": 0}}, "all methods": {"on_each_member's_sign": {"agree": 2, "disagree": 0}, "on_each_pair's_order": {"agree": 1, "disagree": 0}}, "r²SCAN+rVV10 against rev-vdW-DF2": {"on_each_member's_sign": {"agree": 2, "disagree": 0}, "on_each_pair's_order": {"agree": 1, "disagree": 0}, "mean_difference": 0.045, "mean_absolute_difference_as_percent_of_the_mean_size": 4.0, "mean_absolute_difference_in_changes_between_members_as_percent_of_their_mean_size": 9.4}, "optB88-vdW against rev-vdW-DF2": {"on_each_member's_sign": {"agree": 2, "disagree": 0}, "on_each_pair's_order": {"agree": 1, "disagree": 0}, "mean_difference": -0.06, "mean_absolute_difference_as_percent_of_the_mean_size": 5.3, "mean_absolute_difference_in_changes_between_members_as_percent_of_their_mean_size": 3.8}, "RPBE against rev-vdW-DF2": {"on_each_member's_sign": {"agree": 2, "disagree": 0}, "on_each_pair's_order": {"agree": 1, "disagree": 0}, "mean_difference": -0.15, "mean_absolute_difference_as_percent_of_the_mean_size": 13.3, "mean_absolute_difference_in_changes_between_members_as_percent_of_their_mean_size": 22.6}}}]}